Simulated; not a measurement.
{"formula": "MoFeSn", "space_group": "F-43m", "property": "refractive index and optical absorption", "method": {"name": "r²SCAN by independent particles, moved to HSE06's gap, without excitons, local fields, phonons or spin–orbit coupling", "program": "dft", "known_error": "In our tests on 54 crystals with direct gaps over 1.2 eV, it missed the refractive index measured below the gap by 3% on average, while Abbe numbers were about a quarter too high, and absorption near the edge was often only half the measured."}, "notes": ["The onsets share the error of HSE06's gap. In our tests on eight compounds of Cr, Fe, Co or Ni without moments, HSE06's gap was always wider than the measured one, by 0.5 to 2.3 eV, about as much as it lay above plain r²SCAN's.", "The remaining notes are on the crystal's structure and ground state.", "r²SCAN puts the magnetic metals Cr, Fe and Co too low in energy beside many of their compounds, so one that has been made can seem unstable, most of all where that element is among its competing phases.", "In an intermetallic compound, boride, carbide or silicide of a transition metal, the gap in r²SCAN can be too wide as well as too narrow."], "caution": "Some of these results are doubtful; see the notes after them.", "values": {"refractive_index_at_long_wavelengths": 5.58, "electronic_permittivity": 31.1, "refractive_index_at_589_nm": 4.41, "abbe_number": null, "onset_of_direct_absorption_at_1_per_μm_eV": 1.19, "onset_above_band_gap_eV": 0.62, "onset_of_direct_absorption_at_10_per_μm_eV": 1.49, "direct_absorption_at_589_nm_per_μm": 89, "efficiency_of_an_ideal_solar_cell_0.5_μm_thick_by_direct_absorption_percent": 10.7}, "structure": {"cell": {"a": 5.844}, "sites": [["Mo", "4a", 0, 0, 0], ["Fe", "4c", 0.25, 0.25, 0.25], ["Sn", "4b", 0.5, 0.5, 0.5]], "relaxed_in": "r²SCAN", "starting_structure": "a calculated one from the Open Quantum Materials Database"}, "ground_state": {"method": "r²SCAN", "program": "dft", "energy_above_hull_meV_per_atom": 228, "magnetic_order": "none"}, "notes_on_the_results": {"notes": ["Every transition is moved up by 0.36 eV, which makes the least direct gap 1.19 eV, as in HSE06. The band gap in HSE06 is 0.57 eV, and without phonons nothing is absorbed between the two.", "The transition across r²SCAN's least direct gap, at X, is allowed: its Kane energy 2|p|²/m is 4.77 eV, as a mean over polarisations. That is summed over the 3 transitions within about 0.03 eV of the lowest.", "Up to 8 eV, the mean ε₂, smoothed by 0.1 eV, has peaks of 88 at 1.8 eV and 9.5 at 5.9 eV.", "Light of 589 nm lies above the direct gap, so the index there is the real part of a complex one, which we haven't tested and which can change fast with the wavelength. The index doesn't rise from 656 nm to 486, where it is 5.22 and 3.90, so it has no Abbe number.", "Sunlight (AM1.5G) offers 64.0 mA/cm² above the band gap of 0.57 eV, of which a film 500 nm thick on a mirror, with no reflection at its front, absorbs 40.0 by direct transitions. With only the radiative loss of a perfect absorber with that gap, a film's efficiency would be 10.7%. With so indirect a gap a real film also absorbs with a phonon's help, as silicon does, and could be far more efficient.", "Spin–orbit coupling, which is left out, narrows the least direct gap by 0.15 eV, and may move the onsets by as much."]}, "run_times": {"this_property": ["HSE06 single point with band energies (3 atoms, 7×7×7 k-mesh, bands at 4 k-points): 9 s on 16 vCPUs (AMD EPYC).", "r²SCAN single point with independent-particle optics (3 atoms, 9×9×9 k-mesh, 43 bands, k·p interpolation between the k-points): 16 s on 4 vCPUs (AMD EPYC).", "r²SCAN single point with independent-particle optics (3 atoms, 9×9×9 k-mesh, 1 k-point for the optics, 15 empty bands): 6 s on 4 vCPUs (AMD EPYC).", "Together these used 3.9 vCPU-minutes."]}}